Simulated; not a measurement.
{"formula": "PbCuAsS3", "space_group": "Pmn2_1", "property": "the electronic and static permittivities, Born charges and optical vibrations at Γ", "method": {"name": "the dielectric response, starting from the crystal as relaxed in HSE06", "program": "our DFT code", "run_in": "HSE06", "by_quantity": ["birefringence: HSE06, of the electrons alone, at long wavelengths; in size", "refractive index: HSE06, of the electrons alone, at long wavelengths"], "in_general": "Perturbation theory gives the electronic permittivity and, except in most magnets, the Born charges. Where it can't take the ground state's functional, another stands in. Harmonic vibrations give the ions' part. Against measurements, r²SCAN's electronic permittivity was typically 5% off (HSE06's 2%), at worst 31% high or 66% low, and the top frequency 3%. Across 120 crystals, r²SCAN's static permittivity was typically 4% off below 20, and 21% above. Our DFT code gives the electrons' response and force constants. A repeat uses VASP. Our own scripts take slopes where runs give only forces or Berry phases, impose symmetry and sum rules, find the modes, and apply Gonze and Lee's formulas.", "caveats": ["Our DFT code calculated the response to a field and the vibrations at Γ by perturbation theory in HSE06, for the relaxed crystal. The force constants come from a coarser k-mesh than usual, and are corrected by the change that r²SCAN shows between the two. The field's k-mesh was a little too coarse. So the response is corrected by two thirds of the change that r²SCAN shows from that mesh to a converged one, since HSE06's electronic permittivity changed by about that share in our tests."]}, "structure": {"cell": {"a": 7.641, "b": 8.186, "c": 9.028}, "sites": [["Pb", "2a", 0, 0.0425, 0], ["Pb", "2a", 0, 0.4214, 0.3115], ["Cu", "4b", 0.2383, 0.2274, 0.7289], ["As", "2a", 0, 0.0002, 0.4644], ["As", "2a", 0, 0.5658, 0.8826], ["S", "2a", 0, 0.2451, 0.5784], ["S", "2a", 0, 0.7157, 0.097], ["S", "4b", 0.2233, 0.0469, 0.3046], ["S", "4b", 0.2257, 0.3963, 0.9376]], "relaxed_in": "HSE06", "starting_structure": "a measured one from the Crystallography Open Database"}, "values": {"electronic_permittivity": 7.3, "static_permittivity": 16.9, "refractive_index": 2.701, "birefringence": 0.128, "lowest_optical_vibration_at_Γ_in_cm⁻¹": 38, "highest_vibration_at_Γ_without_the_longitudinal_shift_in_cm⁻¹": 385, "highest_vibration_at_Γ_with_the_longitudinal_shift_in_cm⁻¹": 386}, "notes_on_the_results": {"notes": ["Our DFT code calculated the response to a field and the vibrations at Γ by perturbation theory in HSE06, for the relaxed crystal. The force constants come from a coarser k-mesh than usual, and are corrected by the change that r²SCAN shows between the two. The field's k-mesh was a little too coarse. So the response is corrected by two thirds of the change that r²SCAN shows from that mesh to a converged one, since HSE06's electronic permittivity changed by about that share in our tests. Uncorrected, its mean is 7.22.", "Electronic permittivity ε∞, with the ions held: 7.61 along a, 7.36 along b and 6.92 along c, with a mean of 7.30. Well below the gap and above the vibrations, the mean gives a refractive index of 2.701, and the birefringence is 0.128.", "Born charges in e, as means over directions, with their range over an element's sites: Pb +3.30 to +3.88, Cu +0.60, As +1.81 to +1.84, S −2.23 to −1.61.", "Static permittivity, with the ions free and the cell held: 19.7 along a, 16.9 along b and 14.2 along c, with a mean of 16.9. Of the 9.64 that the ions add to the mean, 2.65 comes from the vibration at 119 cm⁻¹ (kinetic energy 88% S), 1.00 from that at 55 cm⁻¹ (72% Pb) and 0.85 from that at 62 cm⁻¹ (46% Pb, 24% Cu, 17% As and 12% S). The lowest vibration that adds 0.1 or more is at 38 cm⁻¹ (63% Pb, 18% S and 16% As), and adds 0.18. The polar vibrations' mean frequency, weighted by what each adds and taken over inverse squares, is 81 cm⁻¹.", "Optical vibrations at Γ, without the longitudinal shift, run from 38 to 385 cm⁻¹, and number 69. The lowest one's kinetic energy is 63% Pb, 18% S and 16% As, and the highest one's 75% S and 25% As. With the field that a long polar wave brings, the highest frequency in any direction is 386 cm⁻¹."]}, "run_times": {"this_calculation": ["Our DFT code, HSE06 DFPT Γ-point phonons with their ground state (24 atoms, 8 k-points): 37 min on 32 vCPUs (AMD EPYC).", "Our DFT code, r²SCAN DFPT Γ-point phonons with their ground state, 2 runs (24 atoms): 7.8 min (8 k-points) and 46 min (54 k-points) on 16 vCPUs (AMD EPYC).", "Our DFT code, HSE06 single point (24 atoms, 3×3×3 k-mesh): 3.4 min on 16 vCPUs (AMD EPYC).", "Our DFT code, HSE06 DFPT permittivity and Born charges with their ground state (24 atoms, 3×3×3 k-mesh): 43 min on 32 vCPUs (Intel Xeon).", "Our DFT code, r²SCAN DFPT permittivity and Born charges with their ground state (24 atoms, 3×3×3 k-mesh): 7.3 min on 16 vCPUs (Intel Xeon).", "Our DFT code, r²SCAN DFPT permittivity and Born charges with their ground state (24 atoms, 54 k-points, 360-point k-mesh for the field's response in a reduced basis): 18 min on 32 vCPUs (Intel Xeon).", "Together these used 70 vCPU-hours."]}}